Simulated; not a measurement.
{"formula": "WSe2", "space_group": "P6_3/mmc", "property": "point defect", "of": {"defect": "interstitial Li"}, "method": {"name": "HSE06 supercell at one k-point, with the atoms relaxed from where r²SCAN+rVV10 left them after a search in PBEsol, and corrected for its size, with r²SCAN+rVV10's changes of energy in a larger supercell of 114 atoms", "program": "VASP 6.6.1, with our DFT code for the band gap and the permittivities, and pydefect 0.10.1 for the correction", "known_error": "This sort of defect wasn't checked systematically, but donors' levels deeper than 0.1 eV were 0.3 eV from measured ones on average, and anion vacancies' 0.5 eV; those tests had no larger supercell and no relaxation in the hybrid. This method failed a later check on impurities of many sorts, though it would have passed without the cases in Ge. It missed 11 of 52 measured levels, and we allowed at most a fifth. With each missed one put at a band edge, it was off by 17% of the gap on average, and a guess of mid-gap by 24%. That leaves out 54 more, which it hadn't settled or hadn't been run for. Of the 33 in hosts other than Ge it missed 2, and was off by 9%, against that guess's 24%."}, "notes": ["Charges from +1 to −1 were calculated, in a supercell of 54 atoms whose images lie 9.9 Å apart. There, at one mean-value k-point, away from Γ, VASP relaxed eight defect structures with PBEsol, and then, with r²SCAN+rVV10, the best at each charge that the defect held. A relaxation stops, often at its first step in the second functional, once it is predicted to gain under 4 meV more in the first or 8 meV in the second, and that gain is counted. One that runs out of steps may have up to 50 meV left. The size correction (after Kumagai and Oba) uses a static permittivity of 6.4 to 14.6 by axis.", "Only its likeliest places were calculated, so a lower one may have been missed. Only the nearest neighbours are listed, so longer bonds may be left out.", "A shallow level's depth isn't the hybrid's own, since the model takes its mass and permittivity from the study in r²SCAN.", "The remaining notes are on the crystal's structure and ground state.", "The gap in r²SCAN+rVV10 is typically 20 to 30% too narrow, by our tests."], "caution": "Some of these results are doubtful; see the notes after them.", "values": {"host_band_gap_eV": 1.52, "stable_charges": [1, 0], "transition_levels": [{"charges": "+1/0", "above_valence_band_eV": 1.46, "below_conduction_band_eV": 0.06, "kind": "shallow donor"}]}, "structure": {"cell": {"a": 3.3, "c": 13.149}, "sites": [["W", "2c", "1/3", "2/3", 0.25], ["Se", "4f", "1/3", "2/3", 0.6233]], "relaxed_in": "r²SCAN+rVV10", "starting_structure": "a measured one from the Crystallography Open Database"}, "ground_state": {"method": "r²SCAN+rVV10", "program": "our DFT code", "energy_above_hull_meV_per_atom": 0, "magnetic_order": "none"}, "notes_on_the_results": {"notes": ["VASP then relaxed the perfect cell and two of the defect's structures in HSE06, on the same lattice but without dispersion forces. The perfect cell's atoms moved by up to 0.02 Å, which gained 0.13 eV, and the defect's structures were given the same moves beforehand. The valence-band top is the perfect cell's highest level, moved by r²SCAN's step from its k-point to the true top. The gap of 1.52 eV is HSE06's by our DFT code on r²SCAN's structure, plus the 0.02 eV by which relaxing widened it at the cell's k-point. These values leave out spin–orbit coupling, which narrows the ground state's gap by 0.08 eV.", "With r²SCAN+rVV10, VASP also relaxed the states that are stable or nearly so in a larger supercell, of 114 atoms whose images lie 14.4 Å apart, and corrected them likewise. That changed their energies by +0.05 eV at +1. HSE06 wasn't run in that cell, and its energies at those charges are given the same changes.", "As the Fermi level rises through the gap, the defect's charge goes from +1 to 0. (+1/0) is shallow: no deeper state of its electron was found, and a hydrogen-like model with a calculated band mass of 0.5 free-electron masses binds it by roughly 0.056 eV. No negative state was found to be stable in the gap.", "Counting from the valence-band top, the study from r²SCAN+rVV10's energies, in HSE06's gap of 1.50 eV on r²SCAN's structure, has (+1/0) shallow, about 0.056 eV from the conduction-band bottom by a hydrogen-like model.", "At a charge of +1, it has 6 Se at 2.56 to 2.60 Å.", "In HSE06 some of the charge is in a band at a charge of 0, so that state is left out.", "The defect's own relaxation in HSE06 gained 0.00 eV at +1.", "These further numbers aren't settled. A state at a charge of 0 isn't counted, since some of the charge is in a band. If it is counted, then by HSE06's own states, at +1 and 0, (+1/0) lies 0.17 eV inside the conduction band. The energy of so spread an electron depends on the cell. At its one k-point, the perfect crystal's lowest empty level lies 0.45 eV above the conduction-band bottom, and the electron gains up to 0.12 eV by exchange with itself.", "The functionals r²SCAN+rVV10, HSE06 and DD-RSH-CAM agree that this defect can turn positive (a donor level), and that it is stable at a charge of +1 and 0. A level counts here however deep it is, and needn't dope the crystal. The one level that can be compared is (+1/0): r²SCAN+rVV10, HSE06 and DD-RSH-CAM make it shallow by the same hydrogen-like model, and differ by 1% of the gap. These results aren't independent: each hybrid starts from r²SCAN+rVV10's structures and spins and tries no other charge, and r²SCAN+rVV10 takes HSE06's band edges.", "Across a series of dopants between the atoms in this crystal, r²SCAN+rVV10, HSE06 and DD-RSH-CAM mostly agree on the trend of the levels that all three give as values. Among 8 dopants, 18 pairs of those levels have the same charges and lie at least 5% of the gap apart in some functional, and all three put 17 of these pairs in the same order. That leaves out any level that one of them doesn't settle, on which they may agree less. On whether a dopant can turn positive, negative, both or neither anywhere in the gap, they agree for 10 of the 11 whose stable charges all three give."]}, "run_times": {"this_property": ["Our DFT code, r²SCAN single point, 2 runs (6 atoms): 4 s (363 k-points) and 6 s (98 k-points) on 4 vCPUs.", "Our DFT code, r²SCAN single point with band energies, 3 runs (6 atoms): from 4 s (98 k-points, bands at 27 k-points) to 15 s (243 k-points, bands at 4 k-points) on 4 vCPUs, summing to 28 s.", "Our DFT code, HSE06 single point with band energies (6 atoms, 128 k-points, bands at 3 k-points): 21 s on 16 vCPUs (AMD EPYC).", "Our DFT code, r²SCAN DFPT Γ-point phonons, permittivity and Born charges with their ground state (6 atoms, 128 k-points, further k-points of its own for the field's response): 44 s on 4 vCPUs (AMD EPYC 9R45).", "pydefect, finite-size charge corrections, 10 runs: 2 s each on 4 vCPUs, summing to 20 s.", "Its runs, timed or not, include those on the perfect crystal, and the semilocal search for the defect's structures."]}}